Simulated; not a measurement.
{"formula": "MnGa2", "space_group": "P4/mmm", "property": "magnetocrystalline anisotropy and orbital moments", "method": {"name": "r²SCAN with spin–orbit coupling, in the projected form, by second variation, summed by tetrahedra", "program": "dft", "known_error": "On 20 ferromagnetic metals in our tests, given their measured structures and orders, it had the measured easy direction for 16 and the anisotropy constant within a factor of two for 10, but another order can reverse its sign. r²SCAN has no unique form for spins that can tilt. On 60 random magnets with small cells, in the DFT code but with smearing, older PAW data and coarser k-meshes, the spin–orbit part in its multicollinear form, which we trust less, differed from the projected form's by a median of 21%, and had the other sign for 6. In the projected form, second variation came within 10% of self-consistent runs for 56 of the 58 of those that had both."}, "notes": ["The anisotropy is for 0 K, and includes the dipolar energy. We haven't tested the orbital moments against measurements.", "The remaining notes are on the crystal's structure and ground state.", "r²SCAN can give a metal moments that are too large, or that the real one lacks, and can choose the wrong order."], "structure": {"cell": {"a": 4.315, "c": 2.627}, "sites": [["Mn", "1a", 0, 0, 0], ["Ga", "2e", 0, 0.5, 0.5]], "relaxed_in": "r²SCAN", "starting_structure": "a calculated one from the Alexandria database"}, "values": {"anisotropy_constant_MJ_per_m3": -0.76, "anisotropy_energy_meV_per_magnetic_atom": -0.23, "easy_plane_at_right_angles_to": "c", "direction_is_clear_of_the_k_point_error": true, "orbital_moments_μB": {"spins along c": {"Mn": 0.01}, "spins along a": {"Mn": 0.014}}}, "ground_state": {"method": "r²SCAN", "program": "dft", "energy_above_hull_meV_per_atom": 19, "magnetic_order": "antiferromagnetic"}, "notes_on_the_results": {"notes": ["In the calculated order, spins are parallel out to 2.63 Å, and opposed in all of the Mn–Mn pairs at 4.31 Å and in all at 5.05 Å. The real crystal's pattern can be another.", "Spin–orbit coupling is added to the collinear state by second variation. In r²SCAN the spin moments within atomic spheres are Mn ±2.55 μB.", "The spins lie in the plane at right angles to c. Along c they cost 0.231 meV per magnetic atom more, so K = −0.76 MJ/m³, to within about 0.01 from the k-points and how they are summed.", "In meV per magnetic atom, the energy along a less that along c is made of −0.292 from spin–orbit coupling in second variation with smearing, −0.005 from removing the smearing and +0.066 from the dipolar fields between the atoms (without a sample's shape). Half the change in each element's spin–orbit energy is Mn −0.217, Ga −0.074. That splits what two elements cause together equally between them, and would add up to the first part if second order were exact.", "Orbital moments are means over a site's atoms, projected on orthogonalised (Löwdin) atomic orbitals, in second variation, and positive where parallel to the atom's spin.", "The dipolar part is summed over the spin density of the run without spin–orbit coupling. It leaves out each atom's field on itself, taking an atom to be all the points that lie nearest to it. With touching spheres as the atoms, it would be +0.063 meV per magnetic atom, in place of +0.066.", "In its projected form, r²SCAN sees the spin density only along the direction that is being tested, so a tilt of the spins away from that direction has no exchange field.", "The finest k-mesh has 4,000 points. The directions' energies are summed on it by tetrahedra, which have no smearing but converge more slowly with the k-mesh. The density, the spin and orbital moments and the elements' shares have a Gaussian smearing of 0.1 eV. The PAW data and the cutoff, of 528 eV, are the defaults of the DFT code."]}, "run_times": {"this_property": ["r²SCAN single point (6 atoms, 500 k-points, spin-polarised): 15 s on 4 vCPUs (Intel Xeon).", "NumPy and SciPy, dipolar sum over the spin density: 4 s on 4 vCPUs (Intel Xeon).", "r²SCAN single point with force-theorem magnetic anisotropy, continued from the converged state (6 atoms, 500 k-points, 4,000-point k-mesh for the non-self-consistent bands, spin-polarised): 2.9 min on 4 vCPUs (Intel Xeon).", "Together these used 13 vCPU-minutes."]}}